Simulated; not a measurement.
{"formula": "Nd2Zn5Sn", "space_group": "Cmcm", "property": "Mössbauer parameters", "of": {"nucleus": "119Sn"}, "method": {"name": "r²SCAN", "program": "our DFT code", "known_error": "In our tests its isomer shifts missed 27 measured ones by 0.12 mm/s on average, and its splittings were typically a quarter off, and too large for tin(II)."}, "notes": ["The parameters are for atoms at rest. Velocities are for the γ ray of 23.87 keV. The splitting has the sign of eQVzz, for the excited level's tabulated quadrupole moment Q of −132 mb (Stone, IAEA, INDC(NDS)-0833, 2021).", "The isomer shift is against CaSnO₃ or SnO₂, from the density at the nucleus by a straight line that is fitted to the measured shifts of 27 sites. How well it ranks similar crystals hasn't been tested. Any hyperfine field from the 4f moments of Nd is left out.", "Spin–orbit coupling is left out, which can move the gradients at and beside Sn. In our tests it moved some heavy elements' by next to nothing, and Bi's in Bi₂Se₃ by over half.", "The remaining notes are on the crystal's structure and ground state.", "Nd is calculated as trivalent, with its 4f electrons held in the core, so their moment and levels are left out. Its PAW file is pslibrary's, regenerated with an added f projector that was set by agreement with VASP.", "The ground state's values with spin–orbit coupling are our DFT code's without it, plus the changes that VASP finds in r²SCAN, since our DFT code can't add it with our PAW files that hold 4f electrons in the core."], "structure": {"cell": {"a": 4.43, "b": 16.484, "c": 9.015}, "sites": [["Nd", "4a", 0, 0, 0], ["Nd", "4c", 0, 0.2053, 0.25], ["Zn", "4c", 0, 0.3943, 0.25], ["Zn", "8f", 0, 0.1855, 0.6092], ["Zn", "8f", 0, 0.3433, 0.5154], ["Sn", "4c", 0, 0.5549, 0.25]], "relaxed_in": "r²SCAN", "starting_structure": "a measured one from the Crystallography Open Database"}, "values": {"sites": {"Sn": {"isomer_shift_mm_per_s": 1.76, "quadrupole_splitting_mm_per_s": 0.48, "Vzz_1e21_V_per_m2": -5.69, "asymmetry": 0.34, "Vzz_axis": "along a"}}}, "ground_state": {"method": "r²SCAN", "program": "our DFT code", "energy_above_hull_meV_per_atom": 0, "magnetic_order_without_4f_moments": "none"}, "notes_on_the_results": {"notes": ["By Löwdin's projections, Sn's valence shell holds 1.47 s and 3.60 p electrons, of which the p orbital along the axis of Vzz holds 1.17 electrons, and the two across it 1.21 each on average. These counts move charge from anions to cations, so they compare only between sites with like neighbours, and to about 0.03 electron. In our tests an imbalance of under 0.2 electron followed the gradient poorly. In a few test crystals an s electron was worth about +3.6 mm/s of shift, and a p electron −0.4."]}, "run_times": {"this_property": ["Our DFT code, r²SCAN single point with electric field gradients, 2 runs (16 atoms): 17 s (270 k-points) and 26 s (600 k-points) on 16 vCPUs (AMD EPYC).", "Our DFT code, r²SCAN single point (16 atoms, 270 k-points): 34 s on 16 vCPUs (AMD EPYC).", "Together these used 21 vCPU-minutes."]}}